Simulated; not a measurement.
{"formula": "Cu2CdSnTeSe3", "space_group": "Cm", "property": "point defect", "of": {"defect": "Cu vacancy"}, "method": {"name": "HSE06 supercell at one k-point, with the atoms held where r²SCAN+rVV10 left them after a search in PBEsol, and corrected for its size", "program": "VASP 6.6.1, with our DFT code for the band gap and the permittivities, and pydefect 0.10.1 for the correction", "known_error": "This sort of defect wasn't checked systematically, but donors' levels deeper than 0.1 eV were 0.3 eV from measured ones on average, and anion vacancies' 0.5 eV; those tests had no host whose gap r²SCAN closes."}, "notes": ["Charges from +1 to −1 were calculated, in a supercell of 48 atoms whose images lie 11.0 Å apart. There, at one mean-value k-point, away from Γ, VASP relaxed six defect structures with PBEsol, and then, with r²SCAN+rVV10, the best at each charge that the defect held. A relaxation stops, often at its first step in the second functional, once it is predicted to gain under 4 meV more in the first or 8 meV in the second, and that gain is counted. One that runs out of steps may have up to 50 meV left. The size correction (after Kumagai and Oba) uses a static permittivity of 13.0 to 13.8 by axis, from our DFT code's perturbation theory with r²SCAN. That functional gives this crystal next to no gap, so the permittivity is a rough one, from a coarse k-mesh that avoids the points of high symmetry.", "A shallow level's depth isn't the hybrid's own, since the model takes its mass and permittivity from the study in r²SCAN.", "The remaining notes are on the crystal's structure and ground state.", "r²SCAN+rVV10 puts Cu's and Ag's filled d levels too high, so such a compound's gap is typically 0.6 to 1.1 eV too narrow, and can close."], "caution": "Some of these results are doubtful; see the notes after them.", "structure": {"cell": {"a": 8.385, "b": 8.365, "c": 7.141, "beta": 125.45}, "sites": [["Cu", "4b", 0, 0.237, 0], ["Cd", "2a", 0.4948, 0, 0.4763], ["Sn", "2a", 0.98, 0, 0.4839], ["Te", "2a", 0.383, 0, 0.777], ["Se", "2a", 0.8825, 0, 0.7668], ["Se", "4b", 0.352, 0.257, 0.2074]], "relaxed_in": "r²SCAN+rVV10", "starting_structure": "a calculated one from the Open Quantum Materials Database"}, "values": {"host_band_gap_eV": 0.6, "stable_charges": [0, -1], "transition_levels": [{"charges": "0/-1", "above_valence_band_eV": 0.04, "below_conduction_band_eV": 0.56, "kind": "shallow acceptor"}]}, "ground_state": {"method": "r²SCAN+rVV10", "program": "our DFT code", "energy_above_hull_meV_per_atom": 21, "magnetic_order": "none"}, "repeats": [{"of": "the study of a defect in HSE06", "report": ["Our DFT code repeated one HSE06 run for each charge that counts, on the structure that was picked from VASP's runs, with its own PAW files. Counting from the valence-band top, it has (0/−1) shallow, about 0.041 eV from the valence-band top by a hydrogen-like model (shallow, about 0.039 eV from the valence-band top by a hydrogen-like model). VASP's values are in brackets. Any hydrogen-like estimate comes from our DFT code's own mass. The gap, the step from the supercell's k-point to the true valence-band top and the permittivity weren't repeated. Our DFT code's orbitals weren't examined, so VASP's runs decide which states count. A shallow level is a hydrogen-like estimate, and the search for a deeper state wasn't repeated.", "VASP finds no donor level, and the states that our DFT code repeated give none.", "The repeat doesn't remove any doubt that the notes give."], "run_times": {"this_calculation": ["Our DFT code, HSE06 single point, 2 runs (1 k-point): 71 s (47 atoms, charged cell) and 77 s (48 atoms) on 16 vCPUs (AMD EPYC).", "pydefect, finite-size charge corrections: 2 s on 4 vCPUs (AMD EPYC).", "Our DFT code, r²SCAN+rVV10 single point with band energies (8 atoms, 100 k-points, bands at 26 k-points): 22 s on 4 vCPUs (AMD EPYC).", "Together these used 41 vCPU-minutes."]}}], "notes_on_the_results": {"notes": ["VASP then ran HSE06 on two of the defect's structures and on the perfect cell, with the atoms held. Those are the states that were stable in r²SCAN or might become so, and the hybrid hasn't tested any other charge. The valence-band top is the perfect cell's highest level, moved by r²SCAN's step from its k-point to the true top, and the gap of 0.6 eV is HSE06's by our DFT code. Spin–orbit coupling is left out, and may narrow that gap by up to a few tenths of an eV.", "As the Fermi level rises through the gap, the defect's charge goes from 0 to −1. (0/−1) is shallow: no deeper state of its hole was found, and a hydrogen-like model with a calculated band mass of 0.53 free-electron masses binds it by roughly 0.039 eV. No positive state was found to be stable in the gap.", "Counting from the valence-band top, the study from r²SCAN+rVV10's energies, in the same gap, has (0/−1) shallow, about 0.039 eV from the valence-band top by a hydrogen-like model.", "At a charge of −1, its 3 nearest Se (at first 2.42 Å away) move about 0.05 Å inwards, and its nearest Te (at first 2.55 Å away) moves about 0.25 Å inwards.", "In HSE06 some of the charge is in a band at a charge of 0, so that state is left out.", "These further numbers aren't settled. A state at a charge of 0 isn't counted, since some of the charge is in a band. If it is counted, then by HSE06's own states, at 0 and −1, (0/−1) lies 0.12 eV above the valence-band top. The energy of so spread a hole depends on the cell. At its one k-point, the perfect crystal's highest filled level lies 0.08 eV below the valence-band top, and the hole gains up to 0.11 eV by exchange with itself.", "With so narrow a gap in r²SCAN the bands are far from parabolic, so the band mass is rough, and so is a shallow level's depth.", "In r²SCAN+rVV10 the crystal's bands meet or nearly do, so its step to the valence-band top is rough."]}, "run_times": {"this_property": ["Our DFT code, r²SCAN single point (8 atoms, 48 k-points): 13 s on 4 vCPUs (AMD EPYC).", "Our DFT code, r²SCAN single point (8 atoms, 420 k-points): 29 s on 16 vCPUs (AMD EPYC).", "Our DFT code, r²SCAN single point with band energies (8 atoms, 245 k-points, bands at 334 k-points): 28 s on 16 vCPUs (AMD EPYC).", "Our DFT code, r²SCAN single point with band energies, 3 runs (8 atoms): from 28 s (100 k-points, bands at 4 k-points) to 79 s (245 k-points, bands at 5 k-points) on 4 vCPUs, summing to 2.7 min.", "Our DFT code, HSE06 single point with band energies, 2 runs (8 atoms, 75 k-points): 2.2 min (bands at 3 k-points) and 2.6 min (bands at 5 k-points) on 16 vCPUs (AMD EPYC).", "Our DFT code, HSE06 single point (8 atoms, 75 k-points): 1.7 min on 16 vCPUs (AMD EPYC).", "Our DFT code, r²SCAN DFPT permittivity and Born charges with their ground state (8 atoms, 45 k-points): 8.8 min on 4 vCPUs (Intel Xeon 6975P-C).", "Our DFT code, r²SCAN DFPT Γ-point phonons with their ground state (8 atoms, 45 k-points): 36 min on 4 vCPUs (AMD EPYC 9R45).", "pydefect, finite-size charge corrections, 6 runs: 2 to 3 s each on 4 vCPUs, summing to 13 s.", "Its runs, timed or not, include those on the perfect crystal, and the semilocal search for the defect's structures."]}}